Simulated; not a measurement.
{"what": "The least recoil energy that knocks SiCl off a surface, as in sputtering and in the ion step of plasma atomic layer etching", "surface": "Si(100)-(2×1), with one Cl on each dimer atom", "kick": "It's given to the group SiCl, led by its Si, 25° from the outward normal, towards one azimuth that was drawn at random from those with no atom straight ahead. All its atoms get the same velocity, whereas a real collision usually hits one. Of a recoil of the Si alone, only 44% would be the motion of the group as a whole, so its threshold could be quite different.", "series": "Other records change the material, its ending, the modifier, its coverage, the kicked atoms or the angle.", "method": "Born–Oppenheimer molecular dynamics in plane-wave PAW DFT, with r²SCAN in VASP, a cutoff of 400 eV and no dipole correction. It has a shifted 2×2 mesh, Gaussian smearing of 0.08 eV, whose free energy it follows, and the PAW files Cl, H and Si.", "search": "The kicked atoms are given one common velocity, and the rest start still, at 0 K. Velocity Verlet moves them on VASP's forces, with no thermostat and a time step that keeps each move under about 0.1 Å. As bonds stretch, the electrons are solved again from spin-polarised starts, and a lower state is taken. A trial near the threshold then goes back to about where that state became the lower. The energy that it still gains is added to the outward motion of the kicked atoms and their ligands. A trial ends once the leading atom has turned back, or has come clear, with whatever it carries, by 2.5 Å more than the covalent radii's sum and at least 4 Å, or by 0.8 Å less once it's over the whole slab and pulled by under 0.2 eV/Å. One that does neither in 1.6 ps or 700 steps, or that nears the slab's next image, counts as not leaving. One that is clear counts as leaving if it has energy to spare. That is its kinetic energy along the normal, less the binding that remains and the numerical drift of the total energy, of which a hot molecule, or one with atoms that weren't kicked, is charged only its rise's share. The binding comes from the slab and the fragment calculated apart, each neutral and as it stands. Kicks are tried until one that takes it off and one that doesn't lie within 6%. That assumes that a stronger kick never does less, which can fail where the atom runs into others or can take them with it. Where that seemed likely, a weaker kick was tried too.", "limits": "This is one site and one direction, and counts only the first flight. What leaves is taken to be neutral, and the electrons stay in their lowest state that was found. Their total spin is free to change, which a real flight may be too quick for, and would then cost more. There are no vibrations, which would spread the threshold, and no spin–orbit coupling, which would lower it for a heavy open-shell atom. It isn't the ion energy at which sputtering begins, since an ion passes on only part of its energy, and that has to be turned outwards.", "check_against_measurements": "Three thresholds in r²SCAN were checked against electron-beam damage. A threshold's largest part is the energy to free an atom, which was checked by 24 elements' cohesive energies, without zero-point or spin–orbit terms. In r²SCAN those are a mean of 0.36 eV (6%) off, and the differences between elements 0.51 eV (25%), of which 94% have the right sign. The three thresholds meet the marks that were set beforehand, but those differences miss theirs, of 20%, so a comparison between elemental solids is rough. Si's own cohesive energy is 4.67 eV, 0.2% over its sublimation enthalpy at 298 K (CODATA, 1989). Its bonds to other elements weren't checked.", "slab": "Cl₈H₁₆Si₅₆, over 118 Å². The slab was cut from the bulk crystal, with 7 atomic layers and an H-capped back. The lowest 2 layers and their H are held. Its lattice is r²SCAN+rVV10's, from our DFT code. Its free atoms were relaxed in r²SCAN in VASP, to a largest force of 0.03 eV/Å.", "threshold_in_r²SCAN": {"eV": 9.17, "between_eV": [9.141, 9.442], "found": "where the spare energy vanishes, by interpolation", "the_Si_leaves_just_above_it_as": "SiCl", "ratio_to_the_frozen_removal_energy": 1.47}, "the_kicked_atoms": {"about": "In r²SCAN, before the kick. Bonds are judged by distance, up to 1.25 times the covalent radii's sum, but none is counted between a compound's cations, and only one for an H on a non-metal. Bader's charges scatter by about 0.1 e between like atoms, and divide a bond between the host's own atoms unreliably.", "kicked_mass_Da": 63.5, "depth_of_the_Si_under_the_highest_atom_Å": 1.94, "bonds_to_the_rest_Å": {"Si–Si": [2.35, 2.36, 2.42]}, "bonds_within_the_group_Å": {"Si–Cl": [2.06]}, "Bader_charges_e": {"the_kicked_Si": 0.67, "the_whole_group": -0.06, "mean_of_the_atoms_that_hold_it": {"Si": 0.28}}, "the_slab's_gap_on_these_k_points_eV": 1.54}, "frozen_removal_energy": {"about": "The energy to take the kicked atoms far away with every atom frozen, theirs and the slab's, as single points on the r²SCAN structure. The slab and the free atoms are each neutral, and each the lowest that a few starting spins led to. The other methods start from r²SCAN's electronic states, and only rVV10 has long-range dispersion. Nothing relaxes, so it's more than a desorption energy.", "eV": {"r²SCAN": 6.23, "r²SCAN+rVV10": 6.5, "PBEsol": 6.16, "RPBE": 5.38, "HSE06": 6.27}, "the_methods": "agree that it costs energy", "spread_eV": 1.12, "spread_%_of_r²SCAN's": 18.0, "moments_in_r²SCAN_μB": {"free SiCl": 1, "the slab that is left": 1.0}}, "trials_in_r²SCAN": [{"kick_eV": 9.141, "outcome": "SiCl comes clear, but would fall back", "after_fs": 378, "steps_calculated": 114, "highest_rise_of_the_group's_centre_Å": 5.15, "kinetic_energy_along_the_normal_eV": 0.14, "binding_that_remains_eV": 0.11, "spare_eV": -0.04, "gained_by_changes_of_spin_state_eV": 0.01, "drift_of_the_total_energy_%_of_the_kick": 1.5}, {"kick_eV": 9.442, "outcome": "SiCl leaves", "after_fs": 296, "steps_calculated": 101, "highest_rise_of_the_group's_centre_Å": 5.58, "kinetic_energy_along_the_normal_eV": 0.55, "binding_that_remains_eV": 0.11, "spare_eV": 0.34, "gained_by_changes_of_spin_state_eV": 0.02, "drift_of_the_total_energy_%_of_the_kick": 1.7}, {"kick_eV": 9.961, "outcome": "SiCl leaves", "after_fs": 218, "steps_calculated": 101, "highest_rise_of_the_group's_centre_Å": 5.68, "kinetic_energy_along_the_normal_eV": 1.44, "binding_that_remains_eV": 0.07, "spare_eV": 1.27, "gained_by_changes_of_spin_state_eV": 0.04, "drift_of_the_total_energy_%_of_the_kick": 1.6}], "the_slowest_flight_that_left": {"about": "In r²SCAN, after the kick of 9.442 eV. The rise, the kinetic energy and the pull are along the normal, for the centre of mass of the kicked atoms with any ligands that hung on them, less any that have broken away. Their moment is that within the PAW spheres, which hold only part of it.", "columns": ["fs", "rise_Å", "kinetic_energy_eV", "the_cell's_potential_energy_eV", "pull_back_eV_per_Å", "moment_μB"], "rows": [[11.48, 0.54, 6.68, 1.24, 3.58, 0.0], [24.11, 1.06, 4.49, 3.48, 4.49, 0.0], [39.02, 1.54, 2.58, 5.48, 2.82, 0.0], [58.67, 2.03, 1.71, 6.61, 1.37, 0.0], [83.4, 2.54, 1.12, 6.87, 0.83, 0.08], [111.89, 3.03, 0.87, 7.01, 0.36, 0.19], [145.93, 3.55, 0.71, 7.11, 0.23, 0.29], [179.79, 4.03, 0.63, 7.11, 0.08, 0.24], [214.77, 4.51, 0.6, 7.52, 0.0, 0.31], [253.08, 5.03, 0.58, 6.85, 0.07, 0.27], [292.35, 5.54, 0.55, 7.59, 0.05, 0.3]], "hardest_pull_eV_per_Å": 4.5, "at_a_rise_of_Å": 0.99, "as_SiCl_comes_clear": {"angle_from_the_normal_deg": 39, "kinetic_energy_of_its_sideways_motion_eV": 0.35, "kinetic_energy_of_its_rotation_and_vibration_eV": 0.52, "kinetic_energy_of_the_slab_eV": 0.75, "largest_move_of_an_atom_of_the_slab_Å": 1.5}}, "tests_of_the_method": {"The frozen removal energy in r²SCAN on a Γ-centred 3×3 mesh": {"eV": 6.23, "difference_eV": 0.0, "difference_%": 0.0}, "The frozen removal energy in r²SCAN with harder or semicore PAW files at 600 eV": {"eV": 6.23, "difference_eV": 0.0, "difference_%": 0.0}}, "structure": {"about": "In Å, with atoms counted from 0.", "cell": [[10.872, 0.0, 0.0], [0.0, 10.872, 0.0], [0.0, 0.0, 24.9]], "symbols": ["Si", "Si", "Si", "Si", "Si", "Si", "Si", "Si", "Si", "Si", "Si", "Si", "Si", "Si", "Si", "Si", "Si", "Si", "Si", "Si", "Si", "Si", "Si", "Si", "Si", "Si", "Si", "Si", "Si", "Si", "Si", "Si", "Si", "Si", "Si", "Si", "Si", "Si", "Si", "Si", "Si", "Si", "Si", "Si", "Si", "Si", "Si", "Si", "Si", "Si", "Si", "Si", "Si", "Si", "Si", "Si", "H", "H", "H", "H", "H", "H", "H", "H", "H", "H", "H", "H", "H", "H", "H", "H", "Cl", "Cl", "Cl", "Cl", "Cl", "Cl", "Cl", "Cl"], "positions": [[5.436, 5.436, 2.927], [8.154, 8.154, 2.927], [5.436, 0.0, 2.927], [8.154, 2.718, 2.927], [0.0, 5.436, 2.927], [2.718, 8.154, 2.927], [0.0, 0.0, 2.927], [2.718, 2.718, 2.927], [9.513, 6.795, 4.286], [1.359, 9.513, 4.286], [9.513, 1.359, 4.286], [1.359, 4.077, 4.286], [4.077, 6.795, 4.286], [6.795, 9.513, 4.286], [4.077, 1.359, 4.286], [6.795, 4.077, 4.286], [8.175, 5.414, 5.643], [0.022, 8.132, 5.643], [8.132, 0.022, 5.643], [10.85, 2.74, 5.643], [2.696, 5.458, 5.643], [5.414, 8.175, 5.643], [2.74, 10.85, 5.643], [5.458, 2.696, 5.643], [1.359, 6.794, 7.078], [4.077, 9.513, 7.078], [1.359, 1.359, 6.923], [4.077, 4.077, 6.922], [6.794, 6.795, 6.923], [9.512, 9.513, 6.923], [6.795, 1.359, 7.078], [9.513, 4.077, 7.078], [0.0, 5.436, 8.475], [2.718, 8.153, 8.475], [0.0, 0.0, 8.245], [2.718, 2.718, 8.245], [5.436, 5.436, 8.244], [8.154, 8.154, 8.244], [5.436, 0.0, 8.475], [8.153, 2.718, 8.474], [4.143, 6.729, 9.726], [6.861, 9.447, 9.726], [4.011, 1.424, 9.725], [6.729, 4.142, 9.725], [9.447, 6.86, 9.725], [1.293, 9.578, 9.725], [9.579, 1.294, 9.726], [1.425, 4.011, 9.726], [3.222, 4.932, 10.939], [5.94, 7.65, 10.94], [2.215, 0.503, 10.938], [4.933, 3.221, 10.939], [7.651, 5.939, 10.938], [10.368, 8.657, 10.938], [8.658, 10.368, 10.939], [0.504, 2.214, 10.939], [4.63, 4.63, 2.004], [6.241, 6.241, 2.004], [7.348, 7.348, 2.004], [8.959, 8.959, 2.004], [4.632, 10.068, 2.0], [6.24, 0.804, 2.0], [7.35, 1.914, 2.0], [8.958, 3.522, 2.0], [0.804, 6.24, 2.0], [10.068, 4.632, 2.0], [3.522, 8.958, 2.0], [1.914, 7.35, 2.0], [0.805, 0.805, 2.004], [10.066, 10.066, 2.004], [1.913, 1.913, 2.004], [3.523, 3.523, 2.004], [2.724, 5.429, 12.874], [5.442, 8.145, 12.875], [2.713, 0.004, 12.873], [5.432, 2.723, 12.873], [8.149, 5.441, 12.872], [10.866, 8.158, 12.872], [8.159, 10.867, 12.873], [0.009, 2.711, 12.874]], "held_atoms": [0, 1, 2, 3, 4, 5, 6, 7, 8, 9, 10, 11, 12, 13, 14, 15, 56, 57, 58, 59, 60, 61, 62, 63, 64, 65, 66, 67, 68, 69, 70, 71], "kicked_atoms": [48, 72], "direction_of_the_kick": [-0.353, 0.233, 0.906], "moves_of_over_0.2_Å_by_the_end_of_the_trial_at_9.442_eV": {"Si 40": [-0.25, -0.23, 0.07], "Si 47": [0.23, 0.25, 0.08], "Si 48": [-2.86, 1.84, 5.47], "Si 51": [1.02, -1.03, -0.37], "Cl 72": [-3.11, 1.28, 5.67], "Cl 73": [-0.46, -0.25, -0.13], "Cl 74": [-0.16, 0.2, 0.04], "Cl 75": [0.11, -0.13, -0.35], "Cl 76": [-0.19, 0.15, 0.05], "Cl 79": [0.22, 0.44, -0.14]}}, "run_times": ["r²SCAN relaxation in VASP (80 atoms): 709 s on 32 vCPUs (AMD EPYC).", "single point in VASP (r²SCAN), 9 runs (78 to 80 atoms): 67 to 635 s each on 32 vCPUs (AMD EPYC, Intel Xeon).", "single points of a free atom or molecule in VASP, in several spin states (r²SCAN), 5 runs (2 atoms): 34 to 83 s each on 16 vCPUs (AMD EPYC, Intel Xeon).", "a leg of a r²SCAN trajectory in VASP, 12 runs (80 atoms): 2,347 to 4,839 s each on 32 vCPUs (AMD EPYC, Intel Xeon).", "single points in VASP (r²SCAN, r²SCAN+rVV10, PBEsol, RPBE), 2 runs (78 to 80 atoms): 222 to 1,051 s each on 32 vCPUs (AMD EPYC).", "single points of a free atom or molecule in VASP, in several spin states (r²SCAN, r²SCAN+rVV10, PBEsol, RPBE) (2 atoms): 73 s on 16 vCPUs (AMD EPYC).", "r²SCAN single point in VASP, with Bader's charges by critic2 (80 atoms): 101 s on 32 vCPUs (AMD EPYC).", "single points in VASP (r²SCAN, HSE06), 2 runs (78 to 80 atoms): 1,000 to 1,358 s each on 32 vCPUs (AMD EPYC, Intel Xeon).", "single points of a free atom or molecule in VASP, in several spin states (r²SCAN, HSE06) (2 atoms): 50 s on 16 vCPUs (AMD EPYC)."]}